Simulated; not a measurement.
{"formula": "BaIn7", "space_group": "P4/mmm", "property": "optical response and colour of a metal", "method": {"name": "r²SCAN", "program": "dft", "known_error": "In our tests on 21 metals, its reflectance near 633 nm missed the measured one by 4 percentage points in the median, but by 19 to 28 in copper, TiN and AuAl₂, and in an earlier test by 38 in VN."}, "notes": ["The spectrum is that of independent particles, without local fields or spin–orbit coupling. The free electrons' damping isn't calculated, but taken as 0.1 eV. The transitions between bands are smeared by 0.1 eV, and their lifetimes, which would smooth peaks and dips, are left out.", "A reflectance is a flat surface's at normal incidence, and the colour is that of its mirror reflection in daylight. They and ε are means over polarisations. The film is free-standing and has that mean ε, and the sunlight is AM1.5G. The sphere is far smaller than the wavelength, and a value for a range is a mean over photon energy. The dip is the lowest clear local minimum from 390 to 750 nm, and its place is only rough.", "The lowest plasmon is taken as the first energy at which ε₁ rises through zero with an ε₂ under 2, or under 5 if that zero is sharp. The strongest peak of energy loss can lie far higher. Over 8 eV ε₁ often grazes zero, so the plasmon can be many eV wide, and another zero could have counted. Its energy hasn't been tested against measurement."], "values": {"unscreened_plasma_energy_of_free_electrons_eV": 5.01, "least_unscreened_plasma_energy_over_polarisations_eV": 2.45, "polarisation_of_plasmon_and_onset": "across c", "lowest_plasmon_eV": 10.58, "interband_onset_eV": null, "reflectance_percent": {"450 nm": 69, "550 nm": 67, "633 nm": 63, "650 nm": 63}, "permittivity_at_633_nm": {"ε1": -3.2, "ε2": 27}, "dip_in_reflectance": {"wavelength_nm": 650, "reflectance_percent": 62}, "interband_ε2": {"0.5 eV": 86, "0.75 eV": 45, "1 eV": 28, "1.25 eV": 24, "1.5 eV": 25, "2 eV": 27, "3 eV": 13, "5 eV": 2.5}, "plasmonic_quality_−ε1/ε2_at_633_nm": 0.12, "colour_CIELAB": {"L*": 85, "a*": -1, "b*": -2, "C*": 2}, "sunlight_absorbed_by_an_opaque_piece_percent": 32, "daylight_through_a_10_nm_film_percent": 15, "width_of_hyperbolic_range_eV": 0.0, "absorption_of_a_small_sphere_in_water_um2_per_um3": {"400 to 700 nm": 11, "700 to 1350 nm": 3.8}, "mean_interband_ε2_from_800_to_2500_nm": 36}, "structure": {"cell": {"a": 5.255, "c": 8.631}, "sites": [["Ba", "1a", 0, 0, 0], ["In", "1b", 0, 0, 0.5], ["In", "2h", 0.5, 0.5, 0.1634], ["In", "4i", 0, 0.5, 0.3225]], "relaxed_in": "r²SCAN", "starting_structure": "a guess, made by putting other elements into another crystal's structure, and relaxing or resizing it with learned potentials"}, "ground_state": {"method": "r²SCAN", "program": "dft", "energy_above_hull_meV_per_atom": 0, "magnetic_order": "none"}, "notes_on_the_results": {"notes": ["The free electrons' plasma energy is 5.01 eV (5.9 across c and 2.4 along c). The plasmon is given for light polarised across c, where the crystal conducts best. With the transitions between bands, the lowest plasmon lies at 10.58 eV, where that polarisation's ε₁ rises through zero and ε₂, with the free electrons' part, is 0.22.", "For light polarised across c, the ε₂ of the transitions between bands is already over 1 at 0.3 eV, the lowest energy that is looked at, so no onset is given. A clear window, in which it stays under 1 just above the plasmon, is looked for only where the plasmon lies under 5 eV.", "At 633 nm, by axis, ε is −9.9 + 24i across c and 10 + 32i along c. Depending on the polarisation, it reflects 65% across c and 58% along c, a contrast of 8 points by the unrounded values.", "The absorption of a small sphere of it in water has no strong, clear peak between 0.5 and 5 eV, but rises to 139 μm² per μm³ by 5 eV. The sphere's plasmon needs ε₁ near −3.5 and a small ε₂.", "From 0.34 eV to 2.21 eV, ε₁ is negative for one polarisation and positive for another. But to count as hyperbolic it has to be larger in size than ε₂ in both, and no such range is 0.05 eV wide. Within that stretch it comes nearest at 1.12 eV, where ε is −34 + 28i across c and 18 + 27i along c."]}, "run_times": {"this_property": ["r²SCAN single point with independent-particle optics (8 atoms, 256 k-points, 122 bands, k·p interpolation between the k-points): 65 s on 4 vCPUs (AMD EPYC)."]}}